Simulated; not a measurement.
{"formula": "Cu2HfGe", "space_group": "Cmcm", "property": "electric field gradients and quadrupole couplings", "method": {"name": "r²SCAN", "program": "dft", "known_error": "In our tests on 74 crystals, 83 quadrupole couplings of various elements lay typically 10% from the measured ones, and within 25% four times in five, though small ones can be far off."}, "notes": ["The gradients are for atoms at rest. Vzz is the tensor's principal value of largest size. A coupling is the size of eQVzz/h, for the isotope's tabulated quadrupole moment Q (Stone, IAEA, INDC(NDS)-0833, 2021).", "Spin–orbit coupling is left out, which can move the gradients at and beside Hf. In our tests it moved some heavy elements' by next to nothing, and Bi's in Bi₂Se₃ by over half."], "caution": "Some of these results are doubtful; see the notes after them.", "values": {"sites": {"Cu": {"Vzz_1e21_V_per_m2": 1.24, "asymmetry": 0.8, "Vzz_axis": "along a", "isotope": "63Cu", "quadrupole_coupling_size_MHz": 6.62, "highest_NQR_line_MHz": 3.65}, "Hf": {"Vzz_1e21_V_per_m2": 5.26, "asymmetry": 0.69, "isotope": "177Hf", "quadrupole_coupling_size_MHz": 429, "highest_NQR_line_MHz": 87.3}, "Ge": {"Vzz_1e21_V_per_m2": 9.41, "asymmetry": 0.49, "isotope": "73Ge", "quadrupole_coupling_size_MHz": 44.6, "highest_NQR_line_MHz": 7.29}}}, "structure": {"cell": {"a": 3.941, "b": 9.488, "c": 6.337}, "sites": [["Cu", "8f", 0, 0.1232, 0.0541], ["Hf", "4c", 0, 0.4199, 0.25], ["Ge", "4c", 0, 0.7081, 0.25]], "relaxed_in": "r²SCAN", "starting_structure": "a calculated one from the Alexandria database"}, "ground_state": {"method": "r²SCAN", "program": "dft", "energy_above_hull_meV_per_atom": 93, "magnetic_order": "none"}, "notes_on_the_results": {"notes": ["By Löwdin's projections, Cu's d orbitals hold 9.68 electrons, and dxy + dx²−y² − (dxz + dyz)/2 − dz² is +0.02, with z along the axis of Vzz. These counts move charge from anions to cations, so they compare only between sites with like neighbours, and to about 0.03 electron. A positive imbalance makes Vzz more positive, but uneven p orbitals, which aren't counted, often outweigh it.", "At Hf and Ge, a coarser mesh of k-points may change the gradient by up to a quarter, or by 0.04 × 10²¹ V/m² where it is small."]}, "run_times": {"this_property": ["r²SCAN single point with electric field gradients, 2 runs (8 atoms): 9 s (1,600 k-points) and 40 s (3,240 k-points) on 16 vCPUs.", "r²SCAN single point (8 atoms, 800 k-points): 1.8 min on 4 vCPUs (Intel Xeon).", "Together these used 20 vCPU-minutes."]}}